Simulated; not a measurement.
{"material": "amorphous In₉₀W₁₀ oxide", "nominal_atomic_percent": {"In": 33.96, "O": 62.26, "W": 3.77}, "how_its_cells_were_made": "The learned potential PET-MAD-S 1.6 cooled 6 melts of about 100 atoms (starting temperature 3000 to 3800 K) at 66 to 84 K/ps, with its pressure corrected to DFT's, to 45% of their starting temperature, and then to 300 K in a few ps. VASP, in r²SCAN+rVV10 without spin, then relaxed each glass's atoms and volume at 0 K. Springs kept the hot anions from pairing. So fast a quench leaves more disorder than a real glass has, and the composition may really crystallise or unmix.", "cells": 6, "density": {"method": "The volume that VASP's r²SCAN+rVV10 gave after the learned potential's quench.", "known_error": "It was 4% from the measured density (root mean square) in 45 oxide glasses and dense films.", "g_per_cm3": 6.99}, "thermal_conductivity": {"method": "Calculated by the harmonic theory of Allen and Feldman, in r²SCAN+rVV10 without spin, by our plane-wave PAW DFT code. That relaxed each cell's atoms again at its volume, to 0.003 eV/Å, and found its force constants by perturbation theory, at 500 eV and Γ. They were interpolated to 4×4×4 wavevectors, with the long-ranged forces of the Born charges. A mode's diffusivity sums its couplings to the others by the heat flux, and we gave that sum's delta function a Gaussian's standard deviation of 0.94 to 1 meV, which is four spacings of the lower half of the modes. The modes have Bose–Einstein statistics, and the structure is frozen at every temperature. Anharmonicity, the long free paths of sound waves, any electrons' heat and a film's interfaces are left out.", "known_error": "It usually reads low, and it failed its check on films. For about 55 bulk oxide glasses at room temperature, it gave a median 0.8 of the measured value, and 0.65 to 1.1 for eight in ten. About a quarter of those were measured as diffusivities, which we multiplied by our own heat capacities. For 19 oxide and nitride films the median was 0.8 too, but that range was 0.5 to 1.6, and it predicted the changes between one laboratory's films no better than assuming none. In–Zn and In–Ga–Zn oxides read 0.45 to 0.75, and no oxide of Hf or Zr could be checked. Other temperatures are nearly unchecked, and the cold values can be much lower still, as Si₃N₄'s was at 100 K.", "numerical_tests": "In tests on three to fourteen oxide cells each, other k-points, a higher cutoff or HSE06 moved the value at 300 K by under 2%. Twice the atoms moved Al₂O₃'s by 2%, and SiO₂'s by −1 ± 8%. VASP's force constants, with our own sum, agreed within 3% in two cells.", "cautions": ["Some of these results are doubtful; see the notes after them."], "at_300_k_w_per_m_k": 0.745, "its_standard_error_over_the_cells": 0.01, "by_cell_at_300_k_w_per_m_k": {"1": 0.702, "2": 0.737, "3": 0.768, "4": 0.782, "5": 0.716, "6": 0.763}, "thermal_diffusivity_at_300_k_mm2_per_s": 0.304, "by_temperature_w_per_m_k": {"100 K": 0.424, "150 K": 0.554, "200 K": 0.643, "250 K": 0.703, "300 K": 0.745, "400 K": 0.795, "500 K": 0.821, "600 K": 0.837}, "notes_on_the_results": {"cautions": ["In cell 2, some interpolated modes away from Γ are imaginary, and are left out."]}}, "minimum_thermal_conductivity": {"method": "Cahill and Pohl's formula, for comparison, with the speeds of sound from Voigt's averages of VASP's r²SCAN+rVV10 elastic constants. For those a learned potential proposed how the ions follow a strain.", "known_error": "For about 75 oxides and nitrides, the value at 300 K was a median 1.0 times the measured one, and 0.7 to 1.6 for eight in ten. Such cells' Young's moduli average about a fifth under the measured ones, so the speeds are probably a tenth low.", "longitudinal_and_transverse_speeds_km_per_s": [4.74, 2.35], "at_300_k_w_per_m_k": 0.85, "at_high_temperature_w_per_m_k": 0.94}, "thermodynamics": {"method": "Our harmonic sums over the same r²SCAN+rVV10 modes of our DFT code, at constant volume.", "known_error": "They weren't checked against measurements. They leave out anharmonicity, expansion, the glass transition and the configurational entropy.", "heat_capacity_j_per_g_k": {"100 K": 0.162, "150 K": 0.232, "200 K": 0.285, "250 K": 0.323, "300 K": 0.351, "400 K": 0.385, "500 K": 0.404, "600 K": 0.416}, "vibrational_entropy_at_300_k_j_per_k_and_mole_of_atoms": 22.3, "zero_point_energy_mev_per_atom": 62.0}, "vibrations": {"method": "Our sums over the same harmonic r²SCAN+rVV10 modes and Allen–Feldman diffusivities of our DFT code, with the cells pooled. A participation ratio is 1 where all atoms share a mode's energy equally.", "known_error": "They weren't checked against measurements. In four cells of various glasses, VASP's wavenumbers agreed within about 5 cm⁻¹ (root mean square). So small a cell describes the lowest band poorly, and overstates a localised mode's participation ratio.", "columns": ["per cent of the modes", "their mean diffusivity in mm²/s", "per cent of the conductivity at 300 K", "their mean participation ratio at Γ", "per cent of the infrared intensity at Γ, by the Born charges of every cell"], "by_wavenumber_per_cm": {"0 to 50": [2.2, 0.75, 6.9, 0.22, 0.2], "50 to 100": [10.2, 0.436, 18.3, 0.28, 1.4], "100 to 150": [12.1, 0.391, 19.3, 0.31, 2.8], "150 to 200": [10.0, 0.346, 13.6, 0.36, 4.0], "200 to 250": [8.5, 0.249, 8.1, 0.36, 6.4], "250 to 300": [6.9, 0.197, 4.9, 0.32, 8.6], "300 to 350": [6.8, 0.227, 5.3, 0.28, 9.9], "350 to 400": [6.6, 0.255, 5.4, 0.28, 12.6], "400 to 450": [6.5, 0.252, 4.9, 0.27, 13.3], "450 to 500": [6.3, 0.259, 4.5, 0.25, 11.6], "500 to 550": [6.1, 0.232, 3.6, 0.23, 6.6], "550 to 600": [5.7, 0.193, 2.6, 0.2, 5.2], "600 to 650": [4.6, 0.149, 1.5, 0.14, 4.0], "650 to 700": [2.9, 0.109, 0.6, 0.09, 3.3], "700 to 750": [1.5, 0.09, 0.2, 0.06, 2.5], "750 to 800": [0.9, 0.105, 0.1, 0.06, 3.0], "800 to 850": [0.8, 0.105, 0.1, 0.05, 2.4], "850 to 900": [0.8, 0.025, 0.0, 0.04, 1.4], "900 to 950": [0.5, 0.009, 0.0, 0.03, 0.8], "950 to 1000": [0.1, 0.007, 0.0, 0.03, 0.0]}}, "dielectric_response": {"method": "Perturbation theory in r²SCAN+rVV10 by our DFT code, on a shifted 2×2×2 mesh, with the ions' part from the harmonic modes at Γ. One soft mode can dominate that part in a cell, so these are medians over every cell.", "known_error": "These weren't themselves checked against measurements. In 356 oxide cells both constants were a median 2% above those of a method in VASP, whose static constant erred by about 25% against measured oxides. That one was 1.6 to 1.8 times too high for five of nine films with much La or Zr, and only 0.4 to 0.6 of the four highest measured constants, those of Nb₂O₅, SrTa₂O₆, LaLuO₃ and a bismuth borate.", "electronic_dielectric_constant": 4.45, "static_dielectric_constant": 17.3, "mean_born_charges_e": {"In": 3.33, "O": -2.16, "W": 5.79}}, "run_times": ["r²SCAN+rVV10 relaxation, perturbation theory with a field and Allen–Feldman sums in our DFT code, 6 runs (97 to 101 atoms): 569 to 788 s each on 16 vCPUs (AMD EPYC)."]}